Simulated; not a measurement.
{"formula": "Ba2GeTe2S2", "space_group": "P2_1/m", "property": "electronic permittivity and Born charges", "method": {"name": "HSE06 perturbation theory, with the ions held, on the structure from r²SCAN+rVV10", "program": "dft", "known_error": "In our tests of HSE06 on 19 crystals without moments, the electronic permittivity was typically 2% from the measured one, and at worst 35% too low."}, "notes": ["The indices and the reflectance, at normal incidence, hold well below the gap and above the vibrations, and the polarisability is by Clausius and Mossotti's relation. A single permittivity is a mean over directions, and the single index and the reflectance follow from the mean electronic permittivity. The principal indices are listed lowest first, and the birefringence is their spread.", "Tensors have x along a and y in the plane of a and b, and a Born tensor is that of the atom at its site's listed position, with a row for each direction of the field. An element's sites are numbered in the structure's order.", "The structure's stability wasn't tested in HSE06.", "The values leave out spin–orbit coupling.", "The remaining notes are on the crystal's structure and ground state.", "Without spin–orbit coupling, a narrow gap in r²SCAN+rVV10 of a compound of Sb, Te, Hg or Tl can be too wide as well as too narrow.", "With spin–orbit coupling a gap in r²SCAN+rVV10 is usually too narrow, so it needn't be nearer the real one than the gap without."], "caution": "Some of these results are doubtful; see the notes after them.", "structure": {"cell": {"a": 7.319, "b": 7.034, "c": 9.111, "beta": 108.2}, "sites": [["Ba", "2e", 0.2117, 0.25, 0.0529], ["Ba", "2e", 0.2097, 0.25, 0.5521], ["Ge", "2e", 0.7841, 0.25, 0.1963], ["Te", "2e", 0.6121, 0.25, 0.4032], ["Te", "2e", 0.6139, 0.25, 0.9036], ["S", "4f", 0.0144, 0.504, 0.7519]], "relaxed_in": "r²SCAN+rVV10", "starting_structure": "a calculated one from the Open Quantum Materials Database"}, "values": {"electronic_permittivity": 5.76, "refractive_index": 2.4, "principal_refractive_indices": [2.339, 2.35, 2.508], "birefringence": 0.169, "reflectance_below_the_gap": 0.17, "electronic_polarisability_Å3_per_formula_unit": 32.6, "electronic_permittivity_tensor": [[5.59, 0, -0.21], [0, 5.47, 0], [-0.21, 0, 6.23]], "born_charges_e": [{"site": "Ba1", "mean": 2.56, "tensor": [[2.91, 0, -0.28], [0, 2.68, 0], [-0.07, 0, 2.1]]}, {"site": "Ba2", "mean": 2.91, "tensor": [[2.57, 0, 0.32], [0, 2.79, 0], [0.09, 0, 3.36]]}, {"site": "Ge", "mean": 2.36, "tensor": [[2.25, 0, -0.24], [0, 1.99, 0], [-0.2, 0, 2.85]]}, {"site": "Te1", "mean": -1.95, "tensor": [[-2.32, 0, 0.48], [0, -1.52, 0], [0.7, 0, -2.0]]}, {"site": "Te2", "mean": -1.81, "tensor": [[-1.56, 0, -0.27], [0, -1.47, 0], [-0.53, 0, -2.39]]}, {"site": "S", "mean": -2.04, "tensor": [[-1.92, -0.09, 0], [-0.16, -2.23, -0.08], [0.01, -0.02, -1.96]]}]}, "ground_state": {"method": "r²SCAN+rVV10", "program": "dft", "energy_above_hull_meV_per_atom": 0, "magnetic_order": "none"}, "notes_on_the_results": {"notes": ["Those differ slightly, which adds to the error of any difference between the runs, and can by itself fail a check.", "The field's k-mesh was a little too coarse. So HSE06's response is corrected by two thirds of the change that r²SCAN shows from that mesh to a converged one, since HSE06's electronic permittivity changed by about that share in our tests. Uncorrected, the mean electronic permittivity is 5.70.", "Where the gap without exact exchange is narrow or closed, as it is here, HSE06's electronic permittivity can be far off."]}, "run_times": {"this_property": ["HSE06 single point (14 atoms, 3×3×3 k-mesh): 30 s on 16 vCPUs (Intel Xeon).", "HSE06 DFPT permittivity and Born charges with their ground state (14 atoms, 3×3×3 k-mesh): 12 min on 32 vCPUs (Intel Xeon).", "r²SCAN DFPT permittivity and Born charges with their ground state (14 atoms, 3×3×3 k-mesh): 95 s on 16 vCPUs (Intel Xeon).", "r²SCAN DFPT permittivity and Born charges with their ground state (14 atoms, 60 k-points, further k-points of its own for the field's response): 81 s on 16 vCPUs (AMD EPYC).", "Together these used 7.1 vCPU-hours."]}}